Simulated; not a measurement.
{"formula": "CoAs3", "space_group": "Im-3", "property": "point defect", "of": {"defect": "P on As's site"}, "method": {"name": "HSE06 supercell at one k-point, with the atoms held where r²SCAN left them after a search in PBEsol, and corrected for its size", "program": "VASP 6.6.1, with our DFT code for the band gap and the permittivities, and pydefect 0.10.1 for the correction"}, "notes": ["Charges from +2 to −2 were calculated, in a supercell of 64 atoms whose images lie 11.6 Å apart. There, at one mean-value k-point, away from Γ, VASP relaxed 15 defect structures with PBEsol, and then, with r²SCAN, the best at each charge that the defect held. A relaxation stops, often at its first step in the second functional, once it is predicted to gain under 4 meV more in the first or 8 meV in the second, and that gain is counted. One that runs out of steps may have up to 50 meV left. The size correction (after Kumagai and Oba) uses a static permittivity of 24, from our DFT code's perturbation theory with r²SCAN. That functional gives this crystal a direct gap of only 0.18 eV, so the permittivity is a rough one, from a coarse k-mesh that avoids the points of high symmetry.", "VASP then ran HSE06 on one of the defect's structures and on the perfect cell, with the atoms held. Those are the states that were stable in r²SCAN or might become so, and the hybrid hasn't tested any other charge. The valence-band top is the perfect cell's highest level, moved by r²SCAN's step from its k-point to the true top, and the gap of 0.6 eV is HSE06's by our DFT code.", "An electron that might trap itself beside it wasn't sought. Only the nearest neighbours are listed, so longer bonds may be left out.", "HSE06 may make the gap of a non-magnetic compound of Co far too wide, as it does pyrite's by over 1 eV, so levels may lie nearer one edge or both than is given."], "caution": "The crystal's structure or ground state is in some doubt; see the notes after the results.", "values": {"host_band_gap_eV": 0.61, "stable_charges": [0], "transition_levels": []}, "structure": {"cell": {"a": 8.2}, "sites": [["Co", "8c", 0.25, 0.25, 0.25], ["As", "24g", 0, 0.1507, 0.3417]], "relaxed_in": "r²SCAN", "starting_structure": "a measured one from the Crystallography Open Database"}, "ground_state": {"method": "r²SCAN", "program": "our DFT code", "energy_above_hull_meV_per_atom": 0, "magnetic_order": "none"}, "notes_on_the_results": {"notes": ["The defect is neutral at every Fermi level, with no level found in the gap. No positive state was found to be stable in the gap. No negative state was found to be stable in the gap.", "Counting from the valence-band top, the study from r²SCAN's energies, in the same gap, has no level in the gap.", "At a charge of 0, it has 2 Co at 2.25 Å and 2 As at 2.42 to 2.53 Å, where As had 2 Co at 2.33 Å and 2 As at 2.47 to 2.60 Å.", "The remaining notes are on the crystal's structure and ground state.", "In r²SCAN, a gap as narrow as this crystal's is often half the real one, or less."], "on_the_method": {"known_error": "This sort of defect wasn't checked systematically, but donors' levels deeper than 0.1 eV were 0.3 eV from measured ones on average, and anion vacancies' 0.5 eV."}}, "run_times": {"this_property": ["Our DFT code, r²SCAN single point (16 atoms, 32 k-points): 14 s on 4 vCPUs (Intel Xeon Platinum 8175M).", "Our DFT code, HSE06 single point with band energies, 2 runs (16 atoms, 4×4×4 k-mesh): 55 s (bands at 2 k-points) and 2.3 min (bands at 1 k-point) on 16 vCPUs.", "Our DFT code, r²SCAN single point with band energies (16 atoms, 4×4×4 k-mesh, bands at 4 k-points): 8 s on 4 vCPUs (Intel Xeon 6975P-C).", "Our DFT code, r²SCAN DFPT permittivity and Born charges with their ground state (16 atoms, 3×3×3 k-mesh): 26 min on 4 vCPUs (Intel Xeon 6975P-C).", "Our DFT code, r²SCAN DFPT Γ-point phonons with their ground state (16 atoms, 3×3×3 k-mesh): 93 min on 4 vCPUs (Intel Xeon Platinum 8124M).", "pydefect, finite-size charge corrections, 12 runs: 2 to 3 s each on 4 vCPUs, summing to 26 s.", "Its runs, timed or not, include those on the perfect crystal, and the semilocal search for the defect's structures."]}}